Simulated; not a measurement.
{"material": "TiN(001) on Sn-ended Zr₂SnC(0001) (211 MAX structure)", "family": "metal films on conducting carbides and nitrides", "design": {"metal": "TiN(001)", "substrate": "Zr2SnC(0001):Sn"}, "interface": "TiN(001) on Sn-ended Zr₂SnC(0001) (211 MAX structure)", "metal_structure": "rock salt", "model": "A clean film on a clean face, at 0 K. It is strained to a common cell with at least six of its atoms to a layer, and never to a smaller one or a multiple of that, even where the two lattices match, so it usually meets the face at many different sites. The work of adhesion is the work to part them, or twice the metal's surface energy if that is less. The contact angle follows from it by the Young–Dupré equation.", "method": "r²SCAN+rVV10 with PAW at 450 eV, in the DFT code. The learned potential PET-MAD searched for the face's reconstruction and the film's placing, and DFT relaxed the lowest that it found, with the ceramic's lower half held and the film's outer layers rigid. There is no dipole correction. Each material's crystal and surface energy, and an insulator's band edges, were calculated once beforehand, and aren't among this design's timed runs.", "check_against_measurements": {"summary": "The work of adhesion was compared with published wetting, mostly read at second hand (Samsonov 1980, Xiao 1996, Nicholas 1998, Frage 2002, and others). Nearly all is of liquid drops, whose works were divided by 0.78, the median ratio of the liquids' measured tensions to the calculated surface energies. Only six pairs on these crystals were scored, too few for a verdict. Changes between Ag, Cu, Co and Ni on TiN were 0.89 J/m² off, against 1.68 for predicting none. The one change of substrate was 2.7 J/m² off, against a single doubtful angle for Co on ZrN, so the least change is supported only for a change of metal. On TiN and TiC, Ag, Cu, Co and Sn came out 0.5 to 1.2 J/m² too high. Pairs that reacted in the laboratory or were disputed were left out, though some are allowed here, such as Co on TiC. The angle was not scored, and the height is unchecked. Those six are all on the rock salt structure. Two that were found later, Cu on Mo₂C and Ag on Ti₂SnC, were missed by 0.1 and 0.2 J/m². The second was calculated to wet fully, so its value is just twice silver's surface energy. The other structures are unchecked, as are films of Sb, Bi and compounds.", "properties": {"work of adhesion": {"bar": "missed, with an error in a change of 1.30 J/m² where at most 0.45 was allowed, on 4 independent changes where 8 were needed", "least_change_taken_as_resolved": "1.5 J/m²"}}}, "warnings": ["This face's ending names its highest atoms, or an ionic crystal's highest cation, which needn't make up its whole outer plane.", "The film is perfectly ordered, and none of its elements is let gather at a face. Its contact angle is only formal."], "work_of_adhesion_J_per_m2": 1.87, "work_to_part_J_per_m2": 1.87, "work_to_part_before_sides_relax_J_per_m2": 2.3, "work_to_part_by_PET_MAD_J_per_m2": 1.28, "contact_angle_degrees": 87, "metal_surface_energy_J_per_m2": 1.78, "ceramic_surface_energy_mean_of_both_faces_J_per_m2": 2.14, "first_layer_above_highest_ceramic_atom_angstrom": 2.92, "first_layer_to_nearest_ceramic_atom": {"N–Sn": {"least_angstrom": 3.32, "mean_angstrom": 3.35}, "N–Zr": {"least_angstrom": 5.47, "mean_angstrom": 5.53}, "N–C": {"least_angstrom": 6.7, "mean_angstrom": 6.76}, "Ti–Sn": {"least_angstrom": 2.93, "mean_angstrom": 3.03}, "Ti–Zr": {"least_angstrom": 5.44, "mean_angstrom": 5.55}, "Ti–C": {"least_angstrom": 6.67, "mean_angstrom": 6.75}}, "in_the_top_angstrom_of_a_cell_of_the_bare_face": "1 Sn", "area_angstrom2": 68.7, "film_principal_strains": [-0.0143, -0.0244], "angle_as_laid_between_film_shortest_in_plane_bond_and_face_shortest_repeat_degrees": 15.3, "k_mesh": [5, 2, 1], "crystals": ["Zr₂SnC is indexed in P63/mmc, with a = 3.366 Å, c = 14.620 Å, as DFT relaxed it. It started from the Materials Project's entry mp-4613, which PET-MAD relaxed first."], "structure_relaxed_by_PET_MAD": {"cell_angstrom": [[5.048, -2.915, 0.0], [3.366, 11.658, 0.0], [0.0, 0.0, 32.617]], "elements": ["Sn", "Sn", "Sn", "Sn", "Sn", "Sn", "Sn", "Zr", "Zr", "Zr", "Zr", "Zr", "Zr", "Zr", "C", "C", "C", "C", "C", "C", "C", "Zr", "Zr", "Zr", "Zr", "Zr", "Zr", "Zr", "Sn", "Sn", "Sn", "Sn", "Sn", "Sn", "Sn", "Zr", "Zr", "Zr", "Zr", "Zr", "Zr", "Zr", "C", "C", "C", "C", "C", "C", "C", "Zr", "Zr", "Zr", "Zr", "Zr", "Zr", "Zr", "Ti", "Ti", "Ti", "Ti", "Ti", "Ti", "Ti", "Ti", "N", "N", "N", "N", "N", "N", "N", "N", "Ti", "Ti", "Ti", "Ti", "Ti", "Ti", "Ti", "Ti", "N", "N", "N", "N", "N", "N", "N", "N", "Ti", "Ti", "Ti", "Ti", "Ti", "Ti", "Ti", "Ti", "N", "N", "N", "N", "N", "N", "N", "N", "Ti", "Ti", "Ti", "Ti", "Ti", "Ti", "Ti", "Ti", "N", "N", "N", "N", "N", "N", "N", "N"], "positions_angstrom": [[6.536, 3.774, 17.794], [4.925, 0.904, 17.794], [3.357, 4.095, 17.796], [6.758, 9.695, 17.814], [1.676, 1.164, 17.809], [5.037, 6.933, 17.794], [3.181, 9.607, 17.81], [3.358, 7.749, 15.316], [1.679, 4.842, 15.308], [5.058, 4.868, 15.309], [5.051, -0.975, 15.316], [3.379, 1.958, 15.317], [6.733, 7.77, 15.316], [1.678, -0.971, 15.365], [5.04, 8.749, 14.089], [3.363, 5.823, 14.061], [6.733, 5.827, 14.063], [1.684, 2.911, 14.063], [5.05, 2.917, 14.062], [8.419, 8.739, 14.083], [3.354, 0.0, 14.09], [6.729, 3.886, 12.812], [5.041, 0.968, 12.82], [3.365, 3.886, 12.812], [3.359, -1.94, 12.834], [1.68, 0.968, 12.826], [5.048, 6.808, 12.819], [3.367, 9.719, 12.826], [3.366, 7.772, 10.399], [1.683, 4.858, 10.399], [5.048, 4.858, 10.399], [5.048, -0.972, 10.399], [3.366, 1.943, 10.399], [6.731, 7.772, 10.399], [1.683, -0.972, 10.399], [6.73, 3.89, 7.977], [5.047, 0.976, 7.977], [3.364, 3.89, 7.977], [3.364, -1.939, 7.977], [1.681, 0.976, 7.977], [5.047, 6.805, 7.977], [3.364, 9.72, 7.977], [5.047, 8.748, 6.723], [3.364, 5.834, 6.723], [6.73, 5.834, 6.723], [1.681, 2.919, 6.723], [5.047, 2.919, 6.723], [5.047, -2.91, 6.723], [3.364, 0.004, 6.723], [3.364, 7.777, 5.5], [1.681, 4.862, 5.5], [5.047, 4.862, 5.5], [5.047, -0.967, 5.5], [3.364, 1.947, 5.5], [6.729, 7.777, 5.5], [1.681, -0.967, 5.5], [2.27, 2.054, 20.684], [3.742, 4.609, 20.709], [5.219, 7.164, 20.727], [6.698, 9.722, 20.748], [4.809, 0.625, 20.726], [6.284, 3.182, 20.707], [2.712, 8.649, 20.681], [4.174, 11.181, 20.765], [1.747, 4.075, 20.741], [3.228, 6.629, 20.738], [4.71, 9.176, 20.756], [2.813, 0.06, 20.757], [4.278, 2.617, 20.738], [5.749, 5.177, 20.74], [7.216, 7.729, 20.764], [0.27, 1.528, 20.765], [0.281, 1.534, 22.881], [1.754, 4.078, 22.871], [3.224, 6.627, 22.871], [4.697, 9.17, 22.881], [2.812, 0.073, 22.881], [4.277, 2.621, 22.871], [5.75, 5.169, 22.871], [7.216, 7.716, 22.881], [2.281, 2.072, 22.821], [3.752, 4.622, 22.83], [5.222, 7.169, 22.844], [6.698, 9.723, 22.854], [4.807, 0.62, 22.844], [6.278, 3.168, 22.83], [2.701, 8.631, 22.821], [4.174, 11.18, 22.832], [2.282, 2.073, 25.004], [3.754, 4.624, 25.004], [5.226, 7.174, 25.004], [6.699, 9.724, 25.004], [4.806, 0.616, 25.004], [6.278, 3.166, 25.004], [2.702, 8.631, 25.004], [4.175, 11.182, 25.004], [1.756, 4.077, 25.005], [3.228, 6.627, 25.005], [4.701, 9.178, 25.005], [2.808, 0.07, 25.005], [4.28, 2.62, 25.005], [5.752, 5.17, 25.005], [7.225, 7.72, 25.005], [0.283, 1.527, 25.005], [0.283, 1.527, 27.117], [1.756, 4.077, 27.117], [3.228, 6.627, 27.117], [4.701, 9.178, 27.117], [2.808, 0.07, 27.117], [4.28, 2.62, 27.117], [5.752, 5.17, 27.117], [7.225, 7.72, 27.117], [2.282, 2.073, 27.117], [3.754, 4.624, 27.117], [5.226, 7.174, 27.117], [6.699, 9.724, 27.117], [4.806, 0.616, 27.117], [6.278, 3.166, 27.117], [2.702, 8.631, 27.117], [4.175, 11.182, 27.117]]}, "structure_relaxed_by_DFT": {"cell_angstrom": [[5.048, -2.915, 0.0], [3.366, 11.658, 0.0], [0.0, 0.0, 32.617]], "elements": ["Sn", "Sn", "Sn", "Sn", "Sn", "Sn", "Sn", "Zr", "Zr", "Zr", "Zr", "Zr", "Zr", "Zr", "C", "C", "C", "C", "C", "C", "C", "Zr", "Zr", "Zr", "Zr", "Zr", "Zr", "Zr", "Sn", "Sn", "Sn", "Sn", "Sn", "Sn", "Sn", "Zr", "Zr", "Zr", "Zr", "Zr", "Zr", "Zr", "C", "C", "C", "C", "C", "C", "C", "Zr", "Zr", "Zr", "Zr", "Zr", "Zr", "Zr", "Ti", "Ti", "Ti", "Ti", "Ti", "Ti", "Ti", "Ti", "N", "N", "N", "N", "N", "N", "N", "N", "Ti", "Ti", "Ti", "Ti", "Ti", "Ti", "Ti", "Ti", "N", "N", "N", "N", "N", "N", "N", "N", "Ti", "Ti", "Ti", "Ti", "Ti", "Ti", "Ti", "Ti", "N", "N", "N", "N", "N", "N", "N", "N", "Ti", "Ti", "Ti", "Ti", "Ti", "Ti", "Ti", "Ti", "N", "N", "N", "N", "N", "N", "N", "N"], "positions_angstrom": [[6.598, 3.784, 17.786], [5.001, 0.893, 17.779], [3.401, 4.061, 17.789], [6.764, 9.706, 17.779], [1.69, 1.082, 17.793], [5.111, 6.891, 17.781], [3.283, 9.666, 17.794], [3.369, 7.766, 15.323], [1.689, 4.844, 15.308], [5.069, 4.868, 15.307], [5.055, -0.977, 15.305], [3.38, 1.954, 15.322], [6.746, 7.778, 15.304], [1.686, -0.968, 15.335], [5.053, 8.747, 14.079], [3.374, 5.827, 14.07], [6.746, 5.832, 14.065], [1.692, 2.91, 14.066], [5.06, 2.918, 14.069], [8.424, 8.744, 14.069], [3.37, 0.004, 14.079], [6.739, 3.885, 12.815], [5.051, 0.972, 12.813], [3.374, 3.887, 12.815], [3.365, -1.939, 12.814], [1.692, 0.969, 12.819], [5.054, 6.805, 12.813], [3.377, 9.715, 12.818], [3.366, 7.772, 10.399], [1.683, 4.858, 10.399], [5.048, 4.858, 10.399], [5.048, -0.972, 10.399], [3.366, 1.943, 10.399], [6.731, 7.772, 10.399], [1.683, -0.972, 10.399], [6.73, 3.89, 7.977], [5.047, 0.976, 7.977], [3.364, 3.89, 7.977], [3.364, -1.939, 7.977], [1.681, 0.976, 7.977], [5.047, 6.805, 7.977], [3.364, 9.72, 7.977], [5.047, 8.748, 6.723], [3.364, 5.834, 6.723], [6.73, 5.834, 6.723], [1.681, 2.919, 6.723], [5.047, 2.919, 6.723], [5.047, -2.91, 6.723], [3.364, 0.004, 6.723], [3.364, 7.777, 5.5], [1.681, 4.862, 5.5], [5.047, 4.862, 5.5], [5.047, -0.967, 5.5], [3.364, 1.947, 5.5], [6.729, 7.777, 5.5], [1.681, -0.967, 5.5], [2.253, 2.044, 20.665], [3.722, 4.588, 20.682], [5.204, 7.154, 20.697], [6.7, 9.724, 20.708], [4.811, 0.645, 20.695], [6.293, 3.212, 20.678], [2.714, 8.671, 20.662], [4.172, 11.183, 20.679], [1.745, 4.083, 20.736], [3.227, 6.635, 20.732], [4.708, 9.178, 20.751], [2.81, 0.063, 20.75], [4.272, 2.618, 20.732], [5.742, 5.176, 20.736], [7.208, 7.731, 20.755], [0.266, 1.536, 20.753], [0.279, 1.533, 22.826], [1.751, 4.082, 22.818], [3.224, 6.629, 22.818], [4.696, 9.177, 22.826], [2.806, 0.074, 22.827], [4.276, 2.622, 22.818], [5.746, 5.171, 22.818], [7.217, 7.721, 22.826], [2.275, 2.074, 22.803], [3.747, 4.623, 22.817], [5.22, 7.173, 22.827], [6.695, 9.726, 22.83], [4.803, 0.622, 22.826], [6.274, 3.172, 22.816], [2.698, 8.636, 22.802], [4.17, 11.184, 22.79], [2.276, 2.076, 24.976], [3.748, 4.626, 24.976], [5.221, 7.176, 24.976], [6.693, 9.727, 24.976], [4.8, 0.618, 24.976], [6.272, 3.169, 24.976], [2.697, 8.634, 24.976], [4.169, 11.184, 24.976], [1.75, 4.08, 24.976], [3.222, 6.63, 24.976], [4.695, 9.18, 24.976], [2.802, 0.072, 24.976], [4.274, 2.622, 24.976], [5.747, 5.172, 24.976], [7.219, 7.723, 24.976], [0.278, 1.529, 24.976], [0.278, 1.529, 27.088], [1.75, 4.08, 27.088], [3.222, 6.63, 27.088], [4.695, 9.18, 27.088], [2.802, 0.072, 27.088], [4.274, 2.622, 27.088], [5.747, 5.173, 27.088], [7.219, 7.723, 27.088], [2.276, 2.076, 27.088], [3.748, 4.626, 27.088], [5.221, 7.176, 27.088], [6.693, 9.727, 27.088], [4.8, 0.618, 27.088], [6.272, 3.169, 27.088], [2.697, 8.634, 27.088], [4.169, 11.184, 27.088]]}, "run_times": ["search of a film's placings with PET-MAD (120 atoms): 58 s on 16 vCPUs (AMD EPYC).", "r²SCAN+rVV10 relaxation of a slab, 5 runs (56 to 120 atoms): 47 to 186 s each on 16 vCPUs (AMD EPYC, Intel Xeon)."]}